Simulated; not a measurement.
{"formula": "BaSrGa2", "space_group": "Amm2", "property": "relaxed structure and formation energy", "method": {"name": "r²SCAN", "program": "dft", "known_error": "On alloys and other crystals with few anions or none in our tests, it missed measured formation enthalpies by 0.05 eV per atom and volumes by 1.5% on average. Its competing phases and elements may have used any of our builds. Put on one zero, their energies agreed within 0.13 meV per atom in nine of ten, but about one magnetic run in fifty ended in another state."}, "notes": ["A learned potential took the relaxation's first steps, and DFT finished it. No distortion of lower symmetry was looked for, except any that an order of spins or orbitals brings, so the crystal may be unstable against one.", "The hull is built from a list of measured and predicted phases of these elements, in the same method. Most of those were relaxed by a learned potential and then loosely by DFT, which in a few left the potential's cell as it was.", "The states at the Fermi level are averaged over about 0.1 eV.", "A label such as Ga1 counts that element's sites, in the structure's order.", "The formation energy is relative to bcc Ba, fcc Sr (ferromagnetic in r²SCAN, unlike the real metal; the moments lower that metal by about 8 meV per Sr atom) and α-Ga."], "caution": "Some of these results are doubtful; see the notes after them.", "structure": {"cell": {"a": 4.45, "b": 4.924, "c": 12.299}, "sites": [["Ba", "2a", 0, 0, 0], ["Sr", "2b", 0.5, 0, 0.2811], ["Ga", "2a", 0, 0, 0.7036], ["Ga", "2b", 0.5, 0, 0.5945]], "relaxed_in": "r²SCAN", "before_relaxation": {"source": "a calculated one from the Alexandria database", "space_group": "Amm2", "cell": {"a": 4.511, "b": 4.912, "c": 12.356}, "sites": [["Ba", "2a", 0, 0, 0], ["Sr", "2b", 0.5, 0, 0.283], ["Ga", "2a", 0, 0, 0.7061], ["Ga", "2b", 0.5, 0, 0.5947]]}}, "values": {"formation_energy_eV_per_atom": -0.45, "energy_above_hull_meV_per_atom": 45, "cohesive_energy_eV_per_atom": 2.83, "band_gap_eV": 0.0, "states_at_fermi_level_per_eV_per_atom": 0.94, "unenhanced_sommerfeld_coefficient_mJ_per_K2_per_mol_of_atoms": 2.22, "density_g_per_cm3": 4.49, "volume_Å3_per_atom": 33.69, "magnetic_order": "ferromagnetic", "kind_of_order_is_decided_in_this_method": false, "net_moment_μB_per_formula_unit": 0.39, "dimensions_of_bonding": 3, "is_polar": true, "nearest_neighbours_Å": {"Ga–Ga": 2.6, "Sr–Ga": 3.37, "Ba–Ga": 3.51}, "neighbours": {"Ba": "7 Ga (2 at 3.51, 4 at 3.52 and 1 at 3.65 Å) and 6 Sr (2 at 4.11 and 4 at 4.27 Å)", "Sr": "7 Ga (2 at 3.37, 4 at 3.45 and 1 at 3.85 Å) and 6 Ba (2 at 4.11 and 4 at 4.27 Å)", "Ga1": "2 Ga at 2.60 Å (118° apart), 4 Sr at 3.45 Å and 3 Ba (2 at 3.51 and 1 at 3.65 Å)", "Ga2": "2 Ga at 2.60 Å (118° apart), 3 Sr (2 at 3.37 and 1 at 3.85 Å) and 4 Ba at 3.52 Å"}, "lowest_mixture_of_other_formulas": [{"formula": "Ba8Ga7", "space_group": "P2_13", "share_of_atoms": 0.469, "formation_energy_eV_per_atom": -0.468, "structure_is_from": "the Materials Project"}, {"formula": "Sr8Ga7", "space_group": "P2_13", "share_of_atoms": 0.365, "formation_energy_eV_per_atom": -0.481, "structure_is_from": "the Materials Project"}, {"formula": "SrGa2", "space_group": "P6/mmm", "share_of_atoms": 0.167, "formation_energy_eV_per_atom": -0.602, "structure_is_from": "the Materials Project"}], "energy_above_that_mixture_meV_per_atom": 45}, "notes_on_the_results": {"notes": ["Learned potentials relaxed some other structures of this formula and put them higher, and DFT didn't calculate them. The nearest is in space group Fm-3m, and is estimated to lie about 95 meV per atom higher.", "The relaxed crystal is itself among the listed phases, one from Alexandria.", "The magnetic order is undecided, since no order with opposed spins was tried. DFT often gives a metal weak moments that the real one lacks, so this one's may not be real."]}, "run_times": {"relaxation_and_ground_state": ["The learned potential PET-MAD, first guess at the structure, which DFT may not use (4 atoms): 9 s on 4 vCPUs (AMD EPYC).", "r²SCAN single point, 4 runs (4 atoms): from 7 s (240 k-points, light settings) to 15 s (240 k-points, spin-polarised, light settings) on 4 vCPUs (AMD EPYC), summing to 50 s.", "r²SCAN relaxation, 2 runs (4 atoms, spin-polarised): 19 s (270 k-points, 6 steps) and 2.0 min (1,600 k-points, 7 steps) on 16 vCPUs (AMD EPYC).", "r²SCAN single point with band energies (4 atoms, 1,600 k-points, bands at 268 k-points, spin-polarised): 32 s on 16 vCPUs (AMD EPYC).", "Together these used 49 vCPU-minutes."]}}